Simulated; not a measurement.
{"formula": "NiGe", "space_group": "C2/m", "property": "relaxed structure and formation energy", "method": {"name": "r²SCAN", "program": "dft", "known_error": "On alloys and other crystals with few anions or none in our tests, it missed measured formation enthalpies by 0.05 eV per atom and volumes by 1.5% on average. Its competing phases and elements may have used one too. Put on one zero, their energies agreed within 0.13 meV per atom in nine of ten, but about one magnetic run in fifty ended in another state."}, "notes": ["A learned potential took the relaxation's first steps, and DFT finished it. No distortion of lower symmetry was looked for, except any that an order of spins or orbitals brings, so the crystal may be unstable against one.", "The hull is built from a list of measured and predicted phases of these elements, in the same method. Most of those were relaxed by a learned potential and then loosely by DFT, which in a few left the potential's cell as it was.", "In our tests the cohesive energies of 22 transition metals missed by 0.4 eV per atom on average, and a compound carries its elements' errors in proportion.", "The states at the Fermi level are averaged over about 0.1 eV.", "A label such as Ni1 counts that element's sites, in the structure's order.", "The formation energy is relative to ferromagnetic fcc Ni and diamond Ge."], "values": {"formation_energy_eV_per_atom": -0.222, "energy_above_hull_meV_per_atom": 42, "cohesive_energy_eV_per_atom": 4.49, "band_gap_eV": 0.0, "states_at_fermi_level_per_eV_per_atom": 0.35, "unenhanced_sommerfeld_coefficient_mJ_per_K2_per_mol_of_atoms": 0.81, "density_g_per_cm3": 8.22, "volume_Å3_per_atom": 13.26, "magnetic_order": "none", "dimensions_of_bonding": 3, "is_polar": false, "nearest_neighbours_Å": {"Ni–Ge": 2.37}, "neighbours": {"Ni1": "6 Ge (4 at 2.41 and 2 at 2.49 Å) and 4 Ni (2 at 2.45 and 2 at 2.61 Å)", "Ni2": "6 Ge (4 at 2.37 and 2 at 2.43 Å) and 4 Ni (2 at 2.45 and 2 at 2.69 Å)", "Ni3": "7 Ge (3 at 2.44, 3 at 2.48 and 1 at 2.91 Å) and 4 Ni (3 at 2.61 and 1 at 2.69 Å)", "Ge1": "6 Ni at 2.43 to 2.49 Å and 2 Ge at 2.78 Å", "Ge2": "7 Ni (6 at 2.37 to 2.44 and 1 at 2.91 Å) and 1 Ge at 2.88 Å"}, "lowest_mixture_of_other_formulas": [{"formula": "Ni3Ge2", "space_group": "Pnma", "share_of_atoms": 0.833, "formation_energy_eV_per_atom": -0.271, "structure_is_by_analogy": true}, {"formula": "Ge", "share_of_atoms": 0.167}], "energy_above_that_mixture_meV_per_atom": 4}, "measured": ["Measured on NiGe (Pnma): volume 13.40 Å³/atom (diffraction)."], "structure": {"cell": {"a": 11.691, "b": 3.776, "c": 4.902, "beta": 101.3}, "sites": [["Ni", "2a", 0, 0, 0], ["Ni", "2c", 0, 0, 0.5], ["Ni", "4i", 0.2048, 0, 0.3291], ["Ge", "4i", 0.1859, 0, 0.825], ["Ge", "4i", 0.4293, 0, 0.71]], "relaxed_in": "r²SCAN", "before_relaxation": {"source": "a calculated one from the Alexandria database", "space_group": "C2/m", "cell": {"a": 11.801, "b": 3.806, "c": 4.988, "beta": 101.01}, "sites": [["Ni", "2a", 0, 0, 0], ["Ni", "2c", 0, 0, 0.5], ["Ni", "4i", 0.2055, 0, 0.3285], ["Ge", "4i", 0.1847, 0, 0.8244], ["Ge", "4i", 0.4286, 0, 0.7115]]}}, "notes_on_the_results": {"notes": ["The crystal lies 42 meV per atom above another structure of this formula, a measured one (COD 9008935) in space group Pnma. That structure has a formation energy of −0.263 eV per atom and 13.3 Å³ per atom, and is listed with 8 atoms in its primitive cell. On its own mesh of k-points, that structure's gap is zero in r²SCAN.", "The relaxed crystal is itself among the listed phases, one built by analogy with a form of FeGe.", "No lower state came from starting with parallel spins."]}, "run_times": {"relaxation_and_ground_state": ["The learned potential PET-OMat, first guess at the structure, which DFT may not use (8 atoms): 9 s on 4 vCPUs (AMD EPYC).", "r²SCAN single point, 4 runs (8 atoms): from 12 s (100 k-points, spin-polarised) to 17 s (324 k-points, spin-polarised, light settings) on 4 vCPUs (AMD EPYC), summing to 57 s.", "r²SCAN single point (8 atoms, 972 k-points): 10 s on 16 vCPUs (AMD EPYC).", "r²SCAN relaxation, 2 runs (8 atoms): 13 s (392 k-points, 5 steps) and 16 s (972 k-points, 4 steps) on 16 vCPUs (AMD EPYC).", "r²SCAN single point with band energies (8 atoms, 540 k-points, bands at 577 k-points): 19 s on 16 vCPUs (Intel Xeon).", "Together these used 20 vCPU-minutes."]}}